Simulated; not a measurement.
{"formula": "Sr5LaZn6", "space_group": "Cmmm", "property": "electric field gradients and quadrupole couplings", "method": {"name": "r²SCAN", "program": "dft", "known_error": "In our tests on 74 crystals, 83 quadrupole couplings of various elements lay typically 10% from the measured ones, and within 25% four times in five, though small ones can be far off."}, "notes": ["The gradients are for atoms at rest. Vzz is the tensor's principal value of largest size. A coupling is the size of eQVzz/h, for the isotope's tabulated quadrupole moment Q (Stone, IAEA, INDC(NDS)-0833, 2021). A site's number counts its element's sites in the structure's order."], "caution": "Some of these results are doubtful; see the notes after them.", "structure": {"cell": {"a": 5.46, "b": 16.402, "c": 7.694}, "sites": [["Sr", "2a", 0, 0, 0], ["Sr", "4i", 0, 0.3334, 0], ["Sr", "4j", 0, 0.3312, 0.5], ["La", "2d", 0, 0, 0.5], ["Zn", "4l", 0, 0.5, 0.2711], ["Zn", "8n", 0, 0.1615, 0.2584]], "relaxed_in": "r²SCAN", "starting_structure": "a calculated one from the Alexandria database"}, "values": {"sites": {"Sr1": {"Vzz_1e21_V_per_m2": -1.58, "asymmetry": 0.11, "isotope": "87Sr", "quadrupole_coupling_size_MHz": 11.7, "highest_NQR_line_MHz": 1.94}, "Sr2": {"Vzz_1e21_V_per_m2": -0.28, "asymmetry": 0.08, "isotope": "87Sr", "quadrupole_coupling_size_MHz": 2.05, "highest_NQR_line_MHz": 0.341}, "Sr3": {"Vzz_1e21_V_per_m2": 1.02, "asymmetry": 0.08, "isotope": "87Sr", "quadrupole_coupling_size_MHz": 7.54, "highest_NQR_line_MHz": 1.26}, "La": {"Vzz_1e21_V_per_m2": 1.54, "asymmetry": 0.06, "Vzz_axis": "along c", "isotope": "139La", "quadrupole_coupling_size_MHz": 7.69, "highest_NQR_line_MHz": 1.65}, "Zn1": {"Vzz_1e21_V_per_m2": 0.48, "asymmetry": 0.46, "isotope": "67Zn", "quadrupole_coupling_size_MHz": 1.42, "highest_NQR_line_MHz": 0.411}, "Zn2": {"Vzz_1e21_V_per_m2": -0.75, "asymmetry": 0.28, "isotope": "67Zn", "quadrupole_coupling_size_MHz": 2.2, "highest_NQR_line_MHz": 0.65}}}, "ground_state": {"method": "r²SCAN", "program": "dft", "energy_above_hull_meV_per_atom": 39, "magnetic_order": "none"}, "notes_on_the_results": {"notes": ["At La, a coarser mesh of k-points changes the gradient by 10%.", "At Sr1, Sr2, Sr3, Zn1 and Zn2, a coarser mesh of k-points may change the gradient by up to a quarter, or by 0.04 × 10²¹ V/m² where it is small."]}, "run_times": {"this_property": ["r²SCAN single point with electric field gradients, 2 runs (12 atoms): 16 s (270 k-points) and 19 s (540 k-points) on 16 vCPUs (AMD EPYC)."]}}